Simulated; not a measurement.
{"formula": "LaAlGe2", "space_group": "Cmcm", "property": "electric field gradients and quadrupole couplings", "method": {"name": "r²SCAN", "program": "dft", "known_error": "In our tests on 74 crystals, 83 quadrupole couplings of various elements lay typically 10% from the measured ones, and within 25% four times in five, though small ones can be far off."}, "notes": ["The gradients are for atoms at rest. Vzz is the tensor's principal value of largest size. A coupling is the size of eQVzz/h, for the isotope's tabulated quadrupole moment Q (Stone, IAEA, INDC(NDS)-0833, 2021). A site's number counts its element's sites in the structure's order."], "caution": "Some of these results are doubtful; see the notes after them.", "structure": {"cell": {"a": 4.579, "b": 16.392, "c": 4.799}, "sites": [["La", "4c", 0, 0.1042, 0.25], ["Al", "4c", 0, 0.3172, 0.25], ["Ge", "4c", 0, 0.4691, 0.25], ["Ge", "4c", 0, 0.7461, 0.25]], "relaxed_in": "r²SCAN", "starting_structure": "a calculated one from the Alexandria database"}, "values": {"sites": {"La": {"Vzz_1e21_V_per_m2": 6.26, "asymmetry": 0.54, "isotope": "139La", "quadrupole_coupling_size_MHz": 31.2, "highest_NQR_line_MHz": 6.48}, "Al": {"Vzz_1e21_V_per_m2": -0.81, "asymmetry": 0.05, "Vzz_axis": "along b (towards a neighbouring Ge)", "isotope": "27Al", "quadrupole_coupling_size_MHz": 2.86, "highest_NQR_line_MHz": 0.857}, "Ge1": {"Vzz_1e21_V_per_m2": 13.2, "asymmetry": 0.17, "isotope": "73Ge", "quadrupole_coupling_size_MHz": 62.5, "highest_NQR_line_MHz": 10.4}, "Ge2": {"Vzz_1e21_V_per_m2": -7.78, "asymmetry": 0.55, "isotope": "73Ge", "quadrupole_coupling_size_MHz": 36.9, "highest_NQR_line_MHz": 5.99}}}, "ground_state": {"method": "r²SCAN", "program": "dft", "energy_above_hull_meV_per_atom": 71, "magnetic_order": "none"}, "notes_on_the_results": {"notes": ["By Löwdin's projections, Al's p orbital along the axis of Vzz holds 0.71 electrons, and the two across it 0.68 each on average. These counts move charge from anions to cations, so they compare only between sites with like neighbours, and to about 0.03 electron. In our tests an imbalance of under 0.2 electron followed the gradient poorly.", "At La, Ge1 and Ge2, a coarser mesh of k-points may change the gradient by up to a quarter, or by 0.04 × 10²¹ V/m² where it is small.", "The remaining notes are on the crystal's structure and ground state.", "Another structure of this formula, one built by analogy with a form of LaAlSi₂, in space group P-3m1, lies 66 meV per atom below the crystal."]}, "run_times": {"this_property": ["r²SCAN single point with electric field gradients, 2 runs (8 atoms): 14 s (1,080 k-points) and 17 s (2,160 k-points) on 16 vCPUs (Intel Xeon).", "r²SCAN single point (8 atoms, 450 k-points): 40 s on 4 vCPUs (Intel Xeon).", "Together these used 11 vCPU-minutes."]}}